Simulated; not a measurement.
{"formula": "BaAuIn4", "space_group": "Cmcm", "property": "plasma frequency and Fermi velocity", "method": {"name": "r²SCAN", "program": "The DFT code and BoltzTraP2 26.3.1", "known_error": "In our tests on 28 metals, its plasma frequencies missed the measured ones by 13% in the median and were mostly too high, most of all in the magnets Fe and FeSn, at 1.7 and 2.6 times the measured."}, "notes": ["BoltzTraP2 interpolated the bands from 5472 irreducible k-points. The sums over the Fermi surface are at 300 K, without spin–orbit coupling. The plasma frequency is Drude's, unscreened. All electrons are taken to have one mean free path λ, which isn't calculated. Correlations that make electrons heavier are left out."], "structure": {"cell": {"a": 4.766, "b": 17.709, "c": 7.655}, "sites": [["Ba", "4c", 0, 0.3774, 0.25], ["Au", "4c", 0, 0.7241, 0.25], ["In", "4a", 0, 0, 0], ["In", "4c", 0, 0.5676, 0.25], ["In", "8f", 0, 0.1821, 0.0525]], "relaxed_in": "r²SCAN", "starting_structure": "a calculated one from the Alexandria database"}, "values": {"plasma_frequency_eV": 4.57, "rms_fermi_velocity_1e5_m_per_s": 8.55, "resistivity_times_mean_free_path_1e-16_ohm_m2": 21.4, "lowest_plasma_frequency_eV": 4.08, "highest_plasma_frequency_eV": 4.89, "resistivity_times_mean_free_path_along_best_axis_1e-16_ohm_m2": 19.4, "resistivity_times_mean_free_path_along_worst_axis_1e-16_ohm_m2": 26.3}, "ground_state": {"method": "r²SCAN", "program": "dft", "energy_above_hull_meV_per_atom": 45, "magnetic_order": "none"}, "notes_on_the_results": {"notes": ["The plasma frequency is 4.89 eV along a, 4.69 along c and 4.08 along b, with a root mean square of 4.57. On their own k-mesh, these sums have 0.29 states per eV and atom at the Fermi level.", "The resistivity times λ is 19.4 × 10⁻¹⁶ Ω m² along a, 19.9 along c and 26.3 along b, with a harmonic mean of 21.4."]}, "run_times": {"this_property": ["r²SCAN single point with band energies, 15 runs (12 atoms, 160 k-points): from 11 s (bands at 51 k-points) to 73 s (bands at 1,368 k-points) on 16 vCPUs (AMD EPYC), summing to 9.9 min.", "BoltzTraP2, band interpolation and Boltzmann transport, 5 runs (12 atoms, 7 bands): from 5 s (51 irreducible k-points) to 31 s (2,090 irreducible k-points) on 4 vCPUs (AMD EPYC), summing to 59 s.", "BoltzTraP2, band interpolation and Boltzmann transport (12 atoms, 7 bands, 5,472 irreducible k-points): 2.6 min on 32 vCPUs (AMD EPYC).", "Together these used 4.1 vCPU-hours."]}}